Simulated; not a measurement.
{"formula": "Nd4MgRu", "space_group": "F-43m", "property": "Bader charges", "method": {"name": "r²SCAN, with Bader's analysis of the density", "program": "our DFT code", "known_error": "In our tests on ten compounds of lanthanides with 4f in the core, our DFT code's charge on the lanthanide was 0.03 to 0.08 e higher than VASP's, and no other element's differed by more."}, "notes": ["Sites are numbered by element in the order of the structure's list, and are given only where an element's atoms differ by 0.05 e or more.", "A Bader charge is not an oxidation state: in a salt it's usually smaller, and in an alloy it also counts how the atoms share the space.", "Our own script averages the atoms' charges, and gives any maximum of the density on a bond between two like atoms of a non-metal or metalloid to those atoms.", "Electrons between the atoms, as in an electride, count as an atom's unless the density has a maximum there.", "The remaining notes are on the crystal's structure and ground state.", "Nd is calculated as trivalent, with its 4f electrons held in the core, so their moment and levels are left out. Its PAW file is pslibrary's, regenerated with an added f projector that was set by agreement with VASP."], "structure": {"cell": {"a": 14.105}, "sites": [["Nd", "16e", 0.0938, 0.0938, 0.0938], ["Nd", "24f", 0.3117, 0, 0], ["Nd", "24g", 0.5616, 0.25, 0.25], ["Mg", "16e", 0.328, 0.328, 0.328], ["Ru", "16e", 0.8873, 0.8873, 0.8873]], "relaxed_in": "r²SCAN", "starting_structure": "a calculated one from the Materials Project"}, "values": {"mean_charges_e": {"Nd": 0.69, "Mg": -0.65, "Ru": -2.09}, "charges_of_unlike_sites_e": {"Nd1": 0.97, "Nd2": 0.42, "Nd3": 0.78}, "mean_basin_volumes_Å3": {"Nd": 28.6, "Mg": 29.6, "Ru": 31.2}, "electrons_outside_the_atoms_per_formula_unit": 0.03}, "ground_state": {"method": "r²SCAN", "program": "our DFT code", "energy_above_hull_meV_per_atom": 0, "magnetic_order_without_4f_moments": "none"}, "notes_on_the_results": {"notes": ["The density has maxima away from the nuclei, whose 0.03 electrons per formula unit belong to no atom."]}, "run_times": {"this_property": ["Our DFT code, r²SCAN single point with Bader charges (24 atoms, 5×5×5 k-mesh): 1.9 min on 4 vCPUs (AMD EPYC)."]}}